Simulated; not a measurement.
{"material": "amorphous Si₈₁Sr₁₉ oxynitride with 38% N", "nominal_atomic_percent": {"N": 22.93, "O": 37.41, "Si": 32.13, "Sr": 7.54}, "how_its_cells_were_made": "The learned potential PET-MAD-S 1.6 cooled 6 melts of about 98 atoms (starting temperature 3800 to 4400 K) at 83 to 97 K/ps, with its pressure corrected to DFT's, to 45% of their starting temperature, and then to 300 K in a few ps. VASP, in r²SCAN+rVV10 without spin, then relaxed each glass's atoms and volume at 0 K. Springs kept the hot anions from pairing. So fast a quench leaves more disorder than a real glass has, and the composition may really crystallise or unmix.", "cell": "Number 5 of 6. One cell's values scatter about the glass's.", "atoms_in_the_cell": {"N": 22, "O": 36, "Si": 31, "Sr": 7}, "structure": {"method": "A learned potential's quench, last relaxed in r²SCAN+rVV10 by our DFT code.", "cubic_cell_side_angstrom": 10.824, "positions_angstrom": {"N": [[2.82, 0.78, 8.31], [8.52, 9.45, 8.09], [8.02, 10.52, 0.91], [3.77, 4.48, 9.98], [1.5, 4.45, 4.89], [6.15, 6.86, 3.39], [5.12, 3.09, 7.8], [4.66, 5.94, 1.63], [0.12, 8.02, 8.96], [10.02, 3.09, 5.58], [7.96, 2.0, 7.36], [5.05, 4.25, 3.86], [0.53, 6.75, 2.98], [0.11, 5.09, 7.45], [6.56, 8.0, 0.82], [9.85, 5.71, 5.03], [3.13, 0.83, 0.72], [10.23, 5.7, 0.6], [6.38, 7.48, 7.62], [1.07, 1.69, 9.89], [7.45, 5.26, 1.2], [10.16, 9.15, 4.21]], "O": [[1.35, 7.04, 5.56], [6.05, 5.19, 6.08], [3.65, 0.48, 5.74], [2.13, 9.75, 10.06], [6.4, 2.82, 1.98], [3.52, 6.54, 4.19], [2.05, 5.35, 1.05], [3.73, 6.94, 6.82], [7.36, 8.51, 5.45], [4.05, 7.42, 9.31], [4.52, 1.57, 3.1], [4.28, 9.37, 7.59], [5.31, 10.31, 1.5], [7.05, 9.44, 3.15], [3.04, 8.91, 5.21], [3.66, 3.51, 1.71], [5.63, 0.58, 7.38], [3.2, 10.32, 3.13], [9.74, 4.07, 2.82], [10.25, 0.61, 2.06], [1.27, 0.18, 4.84], [8.69, 3.25, 0.64], [7.77, 3.99, 4.34], [9.46, 0.54, 5.44], [6.24, 3.18, 10.29], [6.11, 5.29, 8.9], [9.88, 8.6, 1.62], [0.2, 9.64, 6.76], [10.47, 10.04, 10.61], [9.29, 7.5, 6.91], [1.31, 7.73, 0.48], [10.57, 1.38, 7.64], [1.61, 2.95, 7.16], [8.59, 7.24, 3.28], [6.07, 2.47, 5.48], [8.23, 5.37, 7.38]], "Si": [[6.3, 2.07, 7.15], [5.17, 3.94, 9.21], [2.92, 7.36, 5.47], [6.66, 5.77, 7.49], [7.31, 8.0, 3.92], [4.07, 0.12, 7.33], [6.32, 4.01, 5.01], [1.28, 1.72, 8.23], [4.91, 3.06, 2.62], [2.4, 0.6, 10.06], [9.38, 1.8, 6.54], [0.72, 5.92, 4.52], [10.07, 7.97, 3.14], [4.75, 5.92, 3.39], [4.03, 0.39, 2.02], [7.7, 8.43, 7.03], [0.76, 8.89, 10.21], [6.79, 9.54, 1.49], [0.6, 3.96, 6.28], [9.66, 5.86, 6.74], [2.76, 10.39, 4.69], [10.08, 8.8, 7.76], [3.6, 4.85, 0.73], [7.09, 3.63, 0.72], [9.66, 10.2, 1.22], [9.16, 4.73, 1.38], [6.34, 6.56, 1.64], [10.68, 10.24, 5.26], [4.65, 7.84, 7.92], [9.38, 4.2, 4.44], [0.77, 6.36, 1.32]], "Sr": [[8.15, 0.98, 3.33], [8.8, 0.93, 9.49], [1.05, 2.36, 1.45], [3.53, 3.05, 5.75], [1.93, 5.99, 8.86], [8.58, 7.37, 10.22], [3.85, 8.4, 0.57]]}}, "density": {"method": "The volume that VASP's r²SCAN+rVV10 gave after the learned potential's quench.", "known_error": "It was 4% from the measured density (root mean square) in 45 oxide glasses and dense films.", "g_per_cm3": 3.1}, "thermal_conductivity": {"method": "Calculated by the harmonic theory of Allen and Feldman, in r²SCAN+rVV10 without spin, by our plane-wave PAW DFT code. That relaxed the cell's atoms again at its volume, to 0.003 eV/Å, and found its force constants by perturbation theory, at 500 eV and Γ. They were interpolated to 4×4×4 wavevectors, with the long-ranged forces of the Born charges. A mode's diffusivity sums its couplings to the others by the heat flux, and we gave that sum's delta function a Gaussian's standard deviation of 1.6 meV, which is four spacings of the lower half of the modes. The modes have Bose–Einstein statistics, and the structure is frozen at every temperature. Anharmonicity, the long free paths of sound waves, any electrons' heat and a film's interfaces are left out.", "known_error": "It usually reads low, and it failed its check on films. For about 55 bulk oxide glasses at room temperature, it gave a median 0.8 of the measured value, and 0.65 to 1.1 for eight in ten. About a quarter of those were measured as diffusivities, which we multiplied by our own heat capacities. For 19 oxide and nitride films the median was 0.8 too, but that range was 0.5 to 1.6, and it predicted the changes between one laboratory's films no better than assuming none. In–Zn and In–Ga–Zn oxides read 0.45 to 0.75, and no oxide of Hf or Zr could be checked. Other temperatures are nearly unchecked, and the cold values can be much lower still, as Si₃N₄'s was at 100 K.", "at_300_k_w_per_m_k": 0.904, "along_x_y_and_z_at_300_k_w_per_m_k": [1.03, 0.777, 0.902], "by_temperature_w_per_m_k": {"100 K": 0.395, "150 K": 0.584, "200 K": 0.723, "250 K": 0.826, "300 K": 0.904, "400 K": 1.01, "500 K": 1.08, "600 K": 1.12}}, "dielectric_response": {"method": "Perturbation theory in r²SCAN+rVV10 by our DFT code, on a shifted 2×2×2 mesh, with the ions' part from the harmonic modes at Γ. One soft mode can dominate that part in a cell.", "known_error": "These weren't themselves checked against measurements. In 356 oxide cells both constants were a median 2% above those of a method in VASP, whose static constant erred by about 25% against measured oxides. That one was 1.6 to 1.8 times too high for five of nine films with much La or Zr, and only 0.4 to 0.6 of the four highest measured constants, those of Nb₂O₅, SrTa₂O₆, LaLuO₃ and a bismuth borate.", "electronic_dielectric_constant": 3.02, "static_dielectric_constant": 8.57, "mean_born_charges_e": {"N": -2.17, "O": -1.89, "Si": 3.17, "Sr": 2.5}}, "run_times": ["r²SCAN+rVV10 relaxation, perturbation theory with a field and Allen–Feldman sums in our DFT code (96 atoms): 333 s on 16 vCPUs (AMD EPYC)."]}